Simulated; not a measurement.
{"material": "amorphous In₀.₆Ga₀.₄O₁.₅ on GaN", "family": "amorphous insulators on GaN and silicon carbide", "design": {"channel": "GaN", "host": "In", "guest": "Ga", "share": 0.4, "nitrogen": 0}, "what": "one periodic stack of amorphous In₀.₆Ga₀.₄O₁.₅ and GaN(0001), with two interfaces", "formula": "Ga140In30H18N120O84", "method": "Quenched from the melt with the learned potential PET-MAD, and partly relaxed in r²SCAN with the channel's inner planes held. The barriers use this stack's line-up, HSE06 edges for the channel, and dielectric-dependent PBE0 edges for the vibrating glass. The channel is two mirrored halves, whose backs are capped with hydrogen and face each other across a gap.", "check_against_measurements": {"summary": "Barriers for holes were compared with 18 photoemission values from three groups, mostly of simple oxides on GaN. A change of insulator within one group's values was 0.63 eV off, against 1.03 eV for predicting no change, but among the metal oxides alone it was hardly better than predicting no change. Barriers for electrons failed the same check (1.6 eV off, no better than no change), and oxynitrides, the interface's own dipole and the other properties are unchecked.", "properties": {"barrier for holes": {"bar": "missed, with an error in a change of 0.63 eV, where 0.5 was allowed and predicting no change gives 1.03", "least_change_taken_as_resolved": "0.65 eV"}}, "failed": {"barrier for electrons": "an error in a change of 1.63 eV, against a bar of 0.50 and 1.60 for predicting no change"}}, "known_limit": "Against 12 measured cases on GaN and SiC, ten of this method's conduction edges were within about 0.8 eV, as often high as low. MgO's was about 3 eV too low, and that of an oxide of Al and Ti 1.5 eV too high. So a change in the barrier for electrons between insulators was no better than predicting none.", "caveats": ["By our own rule, a cell is partly crystallised if its cations' strongest Bragg peak is over half a perfect crystal's. Glassy ones have 0.15 to 0.4 of it, and some lie between.", "The hybrid's gaps of these glasses can miss those of real films by about 2 eV either way. Silica's is 9.9 eV against a measured 8.9 (Afanas'ev and Stesmans, 2000), and MgO's barriers on GaN are 2.3 eV for holes and 0.1 for electrons, against a measured 1.2 and 2.8 (Supardan and colleagues, 2019)."], "quench_ps": 13.8, "partly_crystallised": false, "strongest_bragg_peak_of_the_cations": 0.252, "barriers_ev": {"electrons": -0.569, "holes": 0.583}, "r2scan_gap_at_one_k_point_ev": 2.073, "largest_force_left_ev_angstrom": 0.117, "structure_from_learned_potential": {"lattice_angstrom": [[9.567, 5.524, 0.0], [-9.567, 5.524, 0.0], [0.0, 0.0, 48.072]], "sites_fractional": [["Ga", 0.9947, 0.4972, 0.584], ["Ga", 0.1593, 0.8284, 0.5827], ["Ga", 0.9961, 0.9976, 0.5845], ["Ga", 0.1607, 0.3315, 0.5845], ["Ga", 0.3233, 0.6604, 0.5838], ["Ga", 0.3289, 0.1638, 0.5834], ["Ga", 0.4954, 0.4993, 0.5847], ["Ga", 0.6646, 0.8304, 0.5846], ["Ga", 0.4933, 0.994, 0.5839], ["Ga", 0.6631, 0.3313, 0.5768], ["Ga", 0.8296, 0.6655, 0.5837], ["Ga", 0.8258, 0.1585, 0.586], ["N", 0.1601, 0.6628, 0.5695], ["N", 0.3292, 0.997, 0.5704], ["N", 0.1632, 0.1652, 0.5708], ["N", 0.3284, 0.4954, 0.5701], ["N", 0.4958, 0.8286, 0.5711], ["N", 0.4962, 0.3327, 0.5704], ["N", 0.662, 0.6634, 0.5707], ["N", 0.8284, 0.9966, 0.5704], ["N", 0.6619, 0.1626, 0.5709], ["N", 0.829, 0.4985, 0.5696], ["N", 0.995, 0.8319, 0.5697], ["N", 0.9909, 0.3271, 0.5714], ["Ga", 0.1664, 0.6664, 0.5295], ["Ga", 0.3328, 0.9994, 0.5298], ["Ga", 0.1655, 0.1664, 0.5301], ["Ga", 0.3324, 0.4993, 0.53], ["Ga", 0.4996, 0.832, 0.5303], ["Ga", 0.4979, 0.3337, 0.5291], ["Ga", 0.6661, 0.6665, 0.5301], ["Ga", 0.8329, 0.9994, 0.5301], ["Ga", 0.6668, 0.1644, 0.5293], ["Ga", 0.8349, 0.5018, 0.5289], ["Ga", 0.9996, 0.8338, 0.5297], ["Ga", 0.9988, 0.3322, 0.5305], ["N", 0.0, 0.5, 0.5163], ["N", 0.1667, 0.8333, 0.5163], ["N", 0.0, 0.0, 0.5163], ["N", 0.1667, 0.3333, 0.5163], ["N", 0.3333, 0.6667, 0.5163], ["N", 0.3333, 0.1667, 0.5163], ["N", 0.5, 0.5, 0.5163], ["N", 0.6667, 0.8333, 0.5163], ["N", 0.5, 0.0, 0.5163], ["N", 0.6667, 0.3333, 0.5163], ["N", 0.8333, 0.6667, 0.5163], ["N", 0.8333, 0.1667, 0.5163], ["Ga", 0.0, 0.5, 0.4756], ["Ga", 0.1667, 0.8333, 0.4756], ["Ga", 0.0, 0.0, 0.4756], ["Ga", 0.1667, 0.3333, 0.4756], ["Ga", 0.3333, 0.6667, 0.4756], ["Ga", 0.3333, 0.1667, 0.4756], ["Ga", 0.5, 0.5, 0.4756], ["Ga", 0.6667, 0.8333, 0.4756], ["Ga", 0.5, 0.0, 0.4756], ["Ga", 0.6667, 0.3333, 0.4756], ["Ga", 0.8333, 0.6667, 0.4756], ["Ga", 0.8333, 0.1667, 0.4756], ["N", 0.1667, 0.6667, 0.4623], ["N", 0.3333, 1.0, 0.4623], ["N", 0.1667, 0.1667, 0.4623], ["N", 0.3333, 0.5, 0.4623], ["N", 0.5, 0.8333, 0.4623], ["N", 0.5, 0.3333, 0.4623], ["N", 0.6667, 0.6667, 0.4623], ["N", 0.8333, 1.0, 0.4623], ["N", 0.6667, 0.1667, 0.4623], ["N", 0.8333, 0.5, 0.4623], ["N", 0.0, 0.8333, 0.4623], ["N", 1.0, 0.3333, 0.4623], ["Ga", 0.1667, 0.6667, 0.4216], ["Ga", 0.3333, 1.0, 0.4216], ["Ga", 0.1667, 0.1667, 0.4216], ["Ga", 0.3333, 0.5, 0.4216], ["Ga", 0.5, 0.8333, 0.4216], ["Ga", 0.5, 0.3333, 0.4216], ["Ga", 0.6667, 0.6667, 0.4216], ["Ga", 0.8333, 1.0, 0.4216], ["Ga", 0.6667, 0.1667, 0.4216], ["Ga", 0.8333, 0.5, 0.4216], ["Ga", 0.0, 0.8333, 0.4216], ["Ga", 1.0, 0.3333, 0.4216], ["N", 0.0, 0.5, 0.4083], ["N", 0.1667, 0.8333, 0.4083], ["N", 0.0, 0.0, 0.4083], ["N", 0.1667, 0.3333, 0.4083], ["N", 0.3333, 0.6667, 0.4083], ["N", 0.3333, 0.1667, 0.4083], ["N", 0.5, 0.5, 0.4083], ["N", 0.6667, 0.8333, 0.4083], ["N", 0.5, 0.0, 0.4083], ["N", 0.6667, 0.3333, 0.4083], ["N", 0.8333, 0.6667, 0.4083], ["N", 0.8333, 0.1667, 0.4083], ["Ga", 0.0, 0.5, 0.3676], ["Ga", 0.1667, 0.8333, 0.3676], ["Ga", 0.0, 0.0, 0.3676], ["Ga", 0.1667, 0.3333, 0.3676], ["Ga", 0.3333, 0.6667, 0.3676], ["Ga", 0.3333, 0.1667, 0.3676], ["Ga", 0.5, 0.5, 0.3676], ["Ga", 0.6667, 0.8333, 0.3676], ["Ga", 0.5, 0.0, 0.3676], ["Ga", 0.6667, 0.3333, 0.3676], ["Ga", 0.8333, 0.6667, 0.3676], ["Ga", 0.8333, 0.1667, 0.3676], ["N", 0.1667, 0.6667, 0.3542], ["N", 0.3333, 1.0, 0.3542], ["N", 0.1667, 0.1667, 0.3542], ["N", 0.3333, 0.5, 0.3542], ["N", 0.5, 0.8333, 0.3542], ["N", 0.5, 0.3333, 0.3542], ["N", 0.6667, 0.6667, 0.3542], ["N", 0.8333, 1.0, 0.3542], ["N", 0.6667, 0.1667, 0.3542], ["N", 0.8333, 0.5, 0.3542], ["N", 0.0, 0.8333, 0.3542], ["N", 1.0, 0.3333, 0.3542], ["H", 0.3333, 1.0, 0.333], ["H", 0.1667, 0.1667, 0.333], ["H", 0.3333, 0.5, 0.333], ["H", 0.5, 0.8333, 0.333], ["H", 0.6667, 0.6667, 0.333], ["H", 0.6667, 0.1667, 0.333], ["H", 0.8333, 0.5, 0.333], ["H", 0.0, 0.8333, 0.333], ["H", 1.0, 0.3333, 0.333], ["Ga", 0.9988, 0.4976, 0.001], ["Ga", 0.1728, 0.8347, 0.0008], ["Ga", 0.0006, 0.9967, 0.9995], ["Ga", 0.1667, 0.3304, 0.9971], ["Ga", 0.3398, 0.6667, 0.0003], ["Ga", 0.3336, 0.1655, 0.0004], ["Ga", 0.5025, 0.5002, 0.0009], ["Ga", 0.669, 0.8371, 0.0014], ["Ga", 0.5037, 0.0023, 0.9994], ["Ga", 0.6676, 0.3336, 0.0006], ["Ga", 0.8323, 0.6626, 0.0022], ["Ga", 0.8334, 0.1642, 0.9994], ["N", 0.1693, 0.6646, 0.013], ["N", 0.3368, 0.0019, 0.0137], ["N", 0.1662, 0.1652, 0.0124], ["N", 0.332, 0.4957, 0.0128], ["N", 0.5009, 0.8354, 0.0139], ["N", 0.5004, 0.3323, 0.0137], ["N", 0.6671, 0.6683, 0.0141], ["N", 0.8374, 0.0013, 0.0136], ["N", 0.6701, 0.1684, 0.0134], ["N", 0.8335, 0.4971, 0.0145], ["N", 0.003, 0.8316, 0.0133], ["N", 0.0016, 0.331, 0.0124], ["Ga", 0.1672, 0.6664, 0.0538], ["Ga", 0.3343, 0.0006, 0.054], ["Ga", 0.1666, 0.1669, 0.0533], ["Ga", 0.3324, 0.4988, 0.0535], ["Ga", 0.4999, 0.8339, 0.0541], ["Ga", 0.5001, 0.3331, 0.0541], ["Ga", 0.6664, 0.6669, 0.0544], ["Ga", 0.8343, 0.0006, 0.054], ["Ga", 0.6673, 0.1668, 0.0538], ["Ga", 0.8333, 0.4992, 0.0546], ["Ga", 0.0009, 0.8338, 0.054], ["Ga", 0.0005, 0.3325, 0.0533], ["N", 0.0, 0.5, 0.0673], ["N", 0.1667, 0.8333, 0.0673], ["N", 0.0, 0.0, 0.0673], ["N", 0.1667, 0.3333, 0.0673], ["N", 0.3333, 0.6667, 0.0673], ["N", 0.3333, 0.1667, 0.0673], ["N", 0.5, 0.5, 0.0673], ["N", 0.6667, 0.8333, 0.0673], ["N", 0.5, 0.0, 0.0673], ["N", 0.6667, 0.3333, 0.0673], ["N", 0.8333, 0.6667, 0.0673], ["N", 0.8333, 0.1667, 0.0673], ["Ga", 0.0, 0.5, 0.1081], ["Ga", 0.1667, 0.8333, 0.1081], ["Ga", 0.0, 0.0, 0.1081], ["Ga", 0.1667, 0.3333, 0.1081], ["Ga", 0.3333, 0.6667, 0.1081], ["Ga", 0.3333, 0.1667, 0.1081], ["Ga", 0.5, 0.5, 0.1081], ["Ga", 0.6667, 0.8333, 0.1081], ["Ga", 0.5, 0.0, 0.1081], ["Ga", 0.6667, 0.3333, 0.1081], ["Ga", 0.8333, 0.6667, 0.1081], ["Ga", 0.8333, 0.1667, 0.1081], ["N", 0.1667, 0.6667, 0.1214], ["N", 0.3333, 1.0, 0.1214], ["N", 0.1667, 0.1667, 0.1214], ["N", 0.3333, 0.5, 0.1214], ["N", 0.5, 0.8333, 0.1214], ["N", 0.5, 0.3333, 0.1214], ["N", 0.6667, 0.6667, 0.1214], ["N", 0.8333, 1.0, 0.1214], ["N", 0.6667, 0.1667, 0.1214], ["N", 0.8333, 0.5, 0.1214], ["N", 0.0, 0.8333, 0.1214], ["N", 1.0, 0.3333, 0.1214], ["Ga", 0.1667, 0.6667, 0.1621], ["Ga", 0.3333, 1.0, 0.1621], ["Ga", 0.1667, 0.1667, 0.1621], ["Ga", 0.3333, 0.5, 0.1621], ["Ga", 0.5, 0.8333, 0.1621], ["Ga", 0.5, 0.3333, 0.1621], ["Ga", 0.6667, 0.6667, 0.1621], ["Ga", 0.8333, 1.0, 0.1621], ["Ga", 0.6667, 0.1667, 0.1621], ["Ga", 0.8333, 0.5, 0.1621], ["Ga", 0.0, 0.8333, 0.1621], ["Ga", 1.0, 0.3333, 0.1621], ["N", 0.0, 0.5, 0.1754], ["N", 0.1667, 0.8333, 0.1754], ["N", 0.0, 0.0, 0.1754], ["N", 0.1667, 0.3333, 0.1754], ["N", 0.3333, 0.6667, 0.1754], ["N", 0.3333, 0.1667, 0.1754], ["N", 0.5, 0.5, 0.1754], ["N", 0.6667, 0.8333, 0.1754], ["N", 0.5, 0.0, 0.1754], ["N", 0.6667, 0.3333, 0.1754], ["N", 0.8333, 0.6667, 0.1754], ["N", 0.8333, 0.1667, 0.1754], ["Ga", 0.0, 0.5, 0.2161], ["Ga", 0.1667, 0.8333, 0.2161], ["Ga", 0.0, 0.0, 0.2161], ["Ga", 0.1667, 0.3333, 0.2161], ["Ga", 0.3333, 0.6667, 0.2161], ["Ga", 0.3333, 0.1667, 0.2161], ["Ga", 0.5, 0.5, 0.2161], ["Ga", 0.6667, 0.8333, 0.2161], ["Ga", 0.5, 0.0, 0.2161], ["Ga", 0.6667, 0.3333, 0.2161], ["Ga", 0.8333, 0.6667, 0.2161], ["Ga", 0.8333, 0.1667, 0.2161], ["N", 0.1667, 0.6667, 0.2294], ["N", 0.3333, 1.0, 0.2294], ["N", 0.1667, 0.1667, 0.2294], ["N", 0.3333, 0.5, 0.2294], ["N", 0.5, 0.8333, 0.2294], ["N", 0.5, 0.3333, 0.2294], ["N", 0.6667, 0.6667, 0.2294], ["N", 0.8333, 1.0, 0.2294], ["N", 0.6667, 0.1667, 0.2294], ["N", 0.8333, 0.5, 0.2294], ["N", 0.0, 0.8333, 0.2294], ["N", 1.0, 0.3333, 0.2294], ["H", 0.3333, 1.0, 0.2506], ["H", 0.1667, 0.1667, 0.2506], ["H", 0.3333, 0.5, 0.2506], ["H", 0.5, 0.8333, 0.2506], ["H", 0.6667, 0.6667, 0.2506], ["H", 0.6667, 0.1667, 0.2506], ["H", 0.8333, 0.5, 0.2506], ["H", 0.0, 0.8333, 0.2506], ["H", 1.0, 0.3333, 0.2506], ["O", 0.6767, 0.6839, 0.7839], ["O", 0.9535, 0.7542, 0.6702], ["O", 0.1754, 0.2486, 0.8891], ["O", 0.7756, 0.8086, 0.9224], ["Ga", 0.3244, 0.7505, 0.8], ["Ga", 0.6715, 0.1642, 0.938], ["Ga", 0.7924, 0.9849, 0.9366], ["O", 0.8078, 0.8122, 0.7369], ["In", 0.5565, 0.9856, 0.8788], ["In", 0.8465, 0.8279, 0.6468], ["Ga", 0.8771, 0.1957, 0.767], ["O", 0.5206, 0.8308, 0.6664], ["In", 0.3191, 0.9904, 0.6407], ["In", 0.9118, 0.4619, 0.7959], ["Ga", 0.6754, 0.6307, 0.7464], ["O", 0.0207, 0.5219, 0.8357], ["O", 0.0269, 0.1516, 0.7727], ["In", 0.3597, 0.2537, 0.8205], ["O", 0.445, 0.6896, 0.807], ["O", 0.4645, 0.416, 0.7926], ["In", 0.9074, 0.8018, 0.7772], ["O", 0.8403, 0.6653, 0.6215], ["O", 0.541, 0.115, 0.7282], ["Ga", 0.0543, 0.7015, 0.8335], ["Ga", 0.5067, 0.9206, 0.6983], ["In", 0.2335, 0.6634, 0.8801], ["In", 0.179, 0.6635, 0.9446], ["O", 0.8079, 0.5787, 0.7575], ["O", 0.1502, 0.311, 0.9583], ["O", 0.6015, 0.9522, 0.8383], ["In", 0.3253, 0.4891, 0.7856], ["O", 0.4145, 0.3392, 0.9141], ["O", 0.4716, 0.374, 0.8547], ["Ga", 0.9189, 0.8092, 0.944], ["O", 0.2051, 0.8421, 0.9628], ["O", 0.4128, 0.29, 0.6845], ["In", 0.5285, 0.6723, 0.9407], ["O", 0.5083, 0.6402, 0.8984], ["O", 0.1258, 0.9455, 0.7686], ["O", 0.7103, 0.3733, 0.8132], ["In", 0.1301, 0.4841, 0.6488], ["Ga", 0.1224, 0.095, 0.7497], ["O", 0.3219, 0.8115, 0.7089], ["O", 0.95, 0.9027, 0.8772], ["In", 0.6607, 0.824, 0.8162], ["Ga", 0.8503, 0.9643, 0.7142], ["O", 0.4307, 0.1181, 0.8042], ["In", 0.8029, 0.2275, 0.6977], ["O", 0.2606, 0.9903, 0.6809], ["O", 0.8214, 0.1525, 0.9606], ["O", 0.1992, 0.0108, 0.9127], ["O", 0.2567, 0.5194, 0.8584], ["O", 0.8274, 0.6491, 0.9644], ["Ga", 0.2518, 0.9782, 0.7975], ["O", 0.3132, 0.5229, 0.7423], ["O", 0.7635, 0.3896, 0.7065], ["O", 0.0453, 0.0104, 0.7161], ["O", 0.3244, 0.495, 0.6708], ["O", 0.8611, 0.1309, 0.7284], ["In", 0.329, 0.3231, 0.6454], ["In", 0.3546, 0.9968, 0.9347], ["Ga", 0.5492, 0.9918, 0.7532], ["O", 0.7956, 0.1219, 0.624], ["In", 0.3622, 0.4392, 0.8814], ["O", 0.1555, 0.1912, 0.6693], ["O", 0.4875, 0.4956, 0.6232], ["O", 0.3472, 0.1709, 0.6215], ["O", 0.5194, 0.0339, 0.962], ["O", 0.8202, 0.3222, 0.9193], ["O", 0.685, 0.0768, 0.7801], ["O", 0.981, 0.5042, 0.6214], ["O", 0.2847, 0.2217, 0.7311], ["Ga", 0.2186, 0.1204, 0.6955], ["O", 0.1377, 0.5255, 0.9131], ["O", 0.9969, 0.7267, 0.9218], ["In", 0.355, 0.4273, 0.7099], ["O", 0.6624, 0.3449, 0.9616], ["O", 0.9708, 0.1501, 0.8468], ["O", 0.7159, 0.5149, 0.8999], ["O", 0.9041, 0.3768, 0.7563], ["O", 0.1489, 0.3261, 0.6229], ["Ga", 0.8823, 0.5023, 0.7338], ["In", 0.9756, 0.1511, 0.6484], ["In", 0.2512, 0.6745, 0.7419], ["O", 0.9917, 0.9801, 0.9608], ["In", 0.0711, 0.3663, 0.837], ["O", 0.6763, 0.6769, 0.8431], ["O", 0.0579, 0.6513, 0.7295], ["O", 0.9555, 0.1163, 0.9167], ["In", 0.546, 0.2929, 0.7159], ["O", 0.4909, 0.9913, 0.6224], ["O", 0.1092, 0.7517, 0.8692], ["Ga", 0.0053, 0.0929, 0.8796], ["O", 0.6684, 0.0169, 0.9151], ["O", 0.3007, 0.6362, 0.6212], ["O", 0.8734, 0.9293, 0.8058], ["In", 0.8349, 0.5073, 0.9341], ["O", 0.1847, 0.5835, 0.784], ["O", 0.1705, 0.0617, 0.8207], ["In", 0.9985, 0.3241, 0.9335], ["O", 0.9055, 0.2689, 0.8056], ["Ga", 0.9981, 0.666, 0.64], ["In", 0.5728, 0.3146, 0.8841], ["In", 0.1902, 0.1825, 0.9305], ["O", 0.6621, 0.8221, 0.6238], ["O", 0.2003, 0.3189, 0.8133], ["O", 0.3535, 0.6654, 0.9618], ["In", 0.1249, 0.785, 0.6954], ["O", 0.9958, 0.4968, 0.9622], ["O", 0.5559, 0.4888, 0.7249], ["O", 0.5113, 0.498, 0.9626], ["O", 0.112, 0.6427, 0.6661], ["O", 0.6252, 0.0853, 0.676], ["Ga", 0.6366, 0.9879, 0.644], ["O", 0.3401, 0.1758, 0.9614], ["O", 0.9728, 0.3101, 0.6714], ["In", 0.4687, 0.6576, 0.6436], ["O", 0.5944, 0.8939, 0.728], ["O", 0.5921, 0.1699, 0.8605], ["O", 0.9856, 0.9988, 0.6224], ["In", 0.6369, 0.1536, 0.8175], ["O", 0.6652, 0.8509, 0.9635], ["O", 0.2286, 0.8239, 0.818], ["O", 0.9184, 0.6666, 0.8084], ["O", 0.5287, 0.1802, 0.9186], ["O", 0.364, 0.8516, 0.9015], ["O", 0.3737, 0.8666, 0.7691], ["Ga", 0.0285, 0.1052, 0.8118], ["In", 0.7228, 0.6999, 0.8843], ["Ga", 0.0747, 0.859, 0.8927], ["O", 0.8284, 0.9672, 0.6753], ["In", 0.6601, 0.5293, 0.8129], ["Ga", 0.5006, 0.3352, 0.9462], ["O", 0.15, 0.8276, 0.6208]]}, "structure_after_r2scan": {"lattice_angstrom": [[9.567, 5.524, 0.0], [-9.567, 5.524, 0.0], [0.0, 0.0, 48.072]], "sites_fractional": [["Ga", 0.9995, 0.5001, 0.5843], ["Ga", 0.1644, 0.8319, 0.5826], ["Ga", 0.0005, 0.0003, 0.5845], ["Ga", 0.1662, 0.3344, 0.5845], ["Ga", 0.3286, 0.6632, 0.5837], ["Ga", 0.3334, 0.1666, 0.5833], ["Ga", 0.5003, 0.5021, 0.584], ["Ga", 0.6704, 0.8334, 0.5841], ["Ga", 0.4984, 0.9966, 0.5835], ["Ga", 0.6665, 0.3333, 0.5771], ["Ga", 0.8344, 0.6682, 0.5843], ["Ga", 0.8319, 0.1621, 0.5855], ["N", 0.1648, 0.6657, 0.5696], ["N", 0.3341, 1.0, 0.5703], ["N", 0.1674, 0.1677, 0.5707], ["N", 0.3328, 0.4981, 0.57], ["N", 0.5006, 0.8311, 0.5709], ["N", 0.5001, 0.335, 0.57], ["N", 0.6676, 0.6661, 0.5705], ["N", 0.8335, 0.9997, 0.5701], ["N", 0.6667, 0.1652, 0.5707], ["N", 0.8331, 0.5008, 0.5701], ["N", 0.9992, 0.8343, 0.5699], ["N", 0.9965, 0.3309, 0.5714], ["Ga", 0.1668, 0.6666, 0.5296], ["Ga", 0.3332, 0.9997, 0.5297], ["Ga", 0.166, 0.1668, 0.5301], ["Ga", 0.3328, 0.4996, 0.5299], ["Ga", 0.5001, 0.8323, 0.5302], ["Ga", 0.4984, 0.3339, 0.529], ["Ga", 0.667, 0.6669, 0.53], ["Ga", 0.8335, 0.9997, 0.53], ["Ga", 0.6672, 0.1648, 0.5293], ["Ga", 0.8354, 0.5023, 0.5292], ["Ga", 0.9999, 0.8341, 0.5298], ["Ga", 0.9996, 0.3328, 0.5305], ["N", 0.0, 0.5, 0.5163], ["N", 0.1667, 0.8333, 0.5163], ["N", 0.0, 0.0, 0.5163], ["N", 0.1667, 0.3333, 0.5163], ["N", 0.3333, 0.6667, 0.5163], ["N", 0.3333, 0.1667, 0.5163], ["N", 0.5, 0.5, 0.5163], ["N", 0.6667, 0.8333, 0.5163], ["N", 0.5, 0.0, 0.5163], ["N", 0.6667, 0.3333, 0.5163], ["N", 0.8333, 0.6667, 0.5163], ["N", 0.8333, 0.1667, 0.5163], ["Ga", 0.0, 0.5, 0.4756], ["Ga", 0.1667, 0.8333, 0.4756], ["Ga", 0.0, 0.0, 0.4756], ["Ga", 0.1667, 0.3333, 0.4756], ["Ga", 0.3333, 0.6667, 0.4756], ["Ga", 0.3333, 0.1667, 0.4756], ["Ga", 0.5, 0.5, 0.4756], ["Ga", 0.6667, 0.8333, 0.4756], ["Ga", 0.5, 0.0, 0.4756], ["Ga", 0.6667, 0.3333, 0.4756], ["Ga", 0.8333, 0.6667, 0.4756], ["Ga", 0.8333, 0.1667, 0.4756], ["N", 0.1667, 0.6667, 0.4623], ["N", 0.3333, 1.0, 0.4623], ["N", 0.1667, 0.1667, 0.4623], ["N", 0.3333, 0.5, 0.4623], ["N", 0.5, 0.8333, 0.4623], ["N", 0.5, 0.3333, 0.4623], ["N", 0.6667, 0.6667, 0.4623], ["N", 0.8333, 1.0, 0.4623], ["N", 0.6667, 0.1667, 0.4623], ["N", 0.8333, 0.5, 0.4623], ["N", 0.0, 0.8333, 0.4623], ["N", 1.0, 0.3333, 0.4623], ["Ga", 0.1667, 0.6667, 0.4216], ["Ga", 0.3333, 1.0, 0.4216], ["Ga", 0.1667, 0.1667, 0.4216], ["Ga", 0.3333, 0.5, 0.4216], ["Ga", 0.5, 0.8333, 0.4216], ["Ga", 0.5, 0.3333, 0.4216], ["Ga", 0.6667, 0.6667, 0.4216], ["Ga", 0.8333, 1.0, 0.4216], ["Ga", 0.6667, 0.1667, 0.4216], ["Ga", 0.8333, 0.5, 0.4216], ["Ga", 0.0, 0.8333, 0.4216], ["Ga", 1.0, 0.3333, 0.4216], ["N", 0.0, 0.5, 0.4083], ["N", 0.1667, 0.8333, 0.4083], ["N", 0.0, 0.0, 0.4083], ["N", 0.1667, 0.3333, 0.4083], ["N", 0.3333, 0.6667, 0.4083], ["N", 0.3333, 0.1667, 0.4083], ["N", 0.5, 0.5, 0.4083], ["N", 0.6667, 0.8333, 0.4083], ["N", 0.5, 0.0, 0.4083], ["N", 0.6667, 0.3333, 0.4083], ["N", 0.8333, 0.6667, 0.4083], ["N", 0.8333, 0.1667, 0.4083], ["Ga", 0.0, 0.5, 0.3676], ["Ga", 0.1667, 0.8333, 0.3676], ["Ga", 0.0, 0.0, 0.3676], ["Ga", 0.1667, 0.3333, 0.3676], ["Ga", 0.3333, 0.6667, 0.3676], ["Ga", 0.3333, 0.1667, 0.3676], ["Ga", 0.5, 0.5, 0.3676], ["Ga", 0.6667, 0.8333, 0.3676], ["Ga", 0.5, 0.0, 0.3676], ["Ga", 0.6667, 0.3333, 0.3676], ["Ga", 0.8333, 0.6667, 0.3676], ["Ga", 0.8333, 0.1667, 0.3676], ["N", 0.1667, 0.6667, 0.3542], ["N", 0.3333, 1.0, 0.3542], ["N", 0.1667, 0.1667, 0.3542], ["N", 0.3333, 0.5, 0.3542], ["N", 0.5, 0.8333, 0.3542], ["N", 0.5, 0.3333, 0.3542], ["N", 0.6667, 0.6667, 0.3542], ["N", 0.8333, 1.0, 0.3542], ["N", 0.6667, 0.1667, 0.3542], ["N", 0.8333, 0.5, 0.3542], ["N", 0.0, 0.8333, 0.3542], ["N", 1.0, 0.3333, 0.3542], ["H", 0.3333, 1.0, 0.333], ["H", 0.1667, 0.1667, 0.333], ["H", 0.3333, 0.5, 0.333], ["H", 0.5, 0.8333, 0.333], ["H", 0.6667, 0.6667, 0.333], ["H", 0.6667, 0.1667, 0.333], ["H", 0.8333, 0.5, 0.333], ["H", 0.0, 0.8333, 0.333], ["H", 1.0, 0.3333, 0.333], ["Ga", 0.9964, 0.4972, 0.0006], ["Ga", 0.1683, 0.8342, 0.0012], ["Ga", 0.0003, 0.9992, 0.0006], ["Ga", 0.165, 0.3319, 0.998], ["Ga", 0.3342, 0.6665, 0.0016], ["Ga", 0.333, 0.1673, 0.0003], ["Ga", 0.4992, 0.5039, 0.0009], ["Ga", 0.6688, 0.8355, 0.0], ["Ga", 0.5028, 0.0033, 0.9989], ["Ga", 0.6663, 0.3364, 0.0003], ["Ga", 0.8339, 0.6654, 0.0012], ["Ga", 0.8322, 0.1635, 0.9988], ["N", 0.1651, 0.6649, 0.0134], ["N", 0.3362, 0.0023, 0.0131], ["N", 0.1667, 0.1671, 0.0129], ["N", 0.3297, 0.4971, 0.0136], ["N", 0.5018, 0.8367, 0.0132], ["N", 0.4989, 0.335, 0.0134], ["N", 0.6676, 0.6685, 0.0136], ["N", 0.8347, 0.0006, 0.0134], ["N", 0.6687, 0.1695, 0.0126], ["N", 0.8324, 0.4986, 0.0143], ["N", 0.0015, 0.8342, 0.014], ["N", 0.9986, 0.3306, 0.0125], ["Ga", 0.1662, 0.6662, 0.0541], ["Ga", 0.3343, 0.0007, 0.0538], ["Ga", 0.1668, 0.1673, 0.0537], ["Ga", 0.3322, 0.4988, 0.054], ["Ga", 0.5006, 0.8344, 0.0538], ["Ga", 0.4999, 0.3336, 0.054], ["Ga", 0.6669, 0.6672, 0.0541], ["Ga", 0.8335, 0.0003, 0.0539], ["Ga", 0.6673, 0.1671, 0.0535], ["Ga", 0.8332, 0.4996, 0.0544], ["Ga", 0.0002, 0.8336, 0.0543], ["Ga", 0.9999, 0.3325, 0.0534], ["N", 0.0, 0.5, 0.0673], ["N", 0.1667, 0.8333, 0.0673], ["N", 0.0, 0.0, 0.0673], ["N", 0.1667, 0.3333, 0.0673], ["N", 0.3333, 0.6667, 0.0673], ["N", 0.3333, 0.1667, 0.0673], ["N", 0.5, 0.5, 0.0673], ["N", 0.6667, 0.8333, 0.0673], ["N", 0.5, 0.0, 0.0673], ["N", 0.6667, 0.3333, 0.0673], ["N", 0.8333, 0.6667, 0.0673], ["N", 0.8333, 0.1667, 0.0673], ["Ga", 0.0, 0.5, 0.1081], ["Ga", 0.1667, 0.8333, 0.1081], ["Ga", 0.0, 0.0, 0.1081], ["Ga", 0.1667, 0.3333, 0.1081], ["Ga", 0.3333, 0.6667, 0.1081], ["Ga", 0.3333, 0.1667, 0.1081], ["Ga", 0.5, 0.5, 0.1081], ["Ga", 0.6667, 0.8333, 0.1081], ["Ga", 0.5, 0.0, 0.1081], ["Ga", 0.6667, 0.3333, 0.1081], ["Ga", 0.8333, 0.6667, 0.1081], ["Ga", 0.8333, 0.1667, 0.1081], ["N", 0.1667, 0.6667, 0.1214], ["N", 0.3333, 1.0, 0.1214], ["N", 0.1667, 0.1667, 0.1214], ["N", 0.3333, 0.5, 0.1214], ["N", 0.5, 0.8333, 0.1214], ["N", 0.5, 0.3333, 0.1214], ["N", 0.6667, 0.6667, 0.1214], ["N", 0.8333, 1.0, 0.1214], ["N", 0.6667, 0.1667, 0.1214], ["N", 0.8333, 0.5, 0.1214], ["N", 0.0, 0.8333, 0.1214], ["N", 1.0, 0.3333, 0.1214], ["Ga", 0.1667, 0.6667, 0.1621], ["Ga", 0.3333, 1.0, 0.1621], ["Ga", 0.1667, 0.1667, 0.1621], ["Ga", 0.3333, 0.5, 0.1621], ["Ga", 0.5, 0.8333, 0.1621], ["Ga", 0.5, 0.3333, 0.1621], ["Ga", 0.6667, 0.6667, 0.1621], ["Ga", 0.8333, 1.0, 0.1621], ["Ga", 0.6667, 0.1667, 0.1621], ["Ga", 0.8333, 0.5, 0.1621], ["Ga", 0.0, 0.8333, 0.1621], ["Ga", 1.0, 0.3333, 0.1621], ["N", 0.0, 0.5, 0.1754], ["N", 0.1667, 0.8333, 0.1754], ["N", 0.0, 0.0, 0.1754], ["N", 0.1667, 0.3333, 0.1754], ["N", 0.3333, 0.6667, 0.1754], ["N", 0.3333, 0.1667, 0.1754], ["N", 0.5, 0.5, 0.1754], ["N", 0.6667, 0.8333, 0.1754], ["N", 0.5, 0.0, 0.1754], ["N", 0.6667, 0.3333, 0.1754], ["N", 0.8333, 0.6667, 0.1754], ["N", 0.8333, 0.1667, 0.1754], ["Ga", 0.0, 0.5, 0.2161], ["Ga", 0.1667, 0.8333, 0.2161], ["Ga", 0.0, 0.0, 0.2161], ["Ga", 0.1667, 0.3333, 0.2161], ["Ga", 0.3333, 0.6667, 0.2161], ["Ga", 0.3333, 0.1667, 0.2161], ["Ga", 0.5, 0.5, 0.2161], ["Ga", 0.6667, 0.8333, 0.2161], ["Ga", 0.5, 0.0, 0.2161], ["Ga", 0.6667, 0.3333, 0.2161], ["Ga", 0.8333, 0.6667, 0.2161], ["Ga", 0.8333, 0.1667, 0.2161], ["N", 0.1667, 0.6667, 0.2294], ["N", 0.3333, 1.0, 0.2294], ["N", 0.1667, 0.1667, 0.2294], ["N", 0.3333, 0.5, 0.2294], ["N", 0.5, 0.8333, 0.2294], ["N", 0.5, 0.3333, 0.2294], ["N", 0.6667, 0.6667, 0.2294], ["N", 0.8333, 1.0, 0.2294], ["N", 0.6667, 0.1667, 0.2294], ["N", 0.8333, 0.5, 0.2294], ["N", 0.0, 0.8333, 0.2294], ["N", 1.0, 0.3333, 0.2294], ["H", 0.3333, 1.0, 0.2506], ["H", 0.1667, 0.1667, 0.2506], ["H", 0.3333, 0.5, 0.2506], ["H", 0.5, 0.8333, 0.2506], ["H", 0.6667, 0.6667, 0.2506], ["H", 0.6667, 0.1667, 0.2506], ["H", 0.8333, 0.5, 0.2506], ["H", 0.0, 0.8333, 0.2506], ["H", 1.0, 0.3333, 0.2506], ["O", 0.7175, 0.6961, 0.7865], ["O", 0.9753, 0.7672, 0.6705], ["O", 0.2129, 0.236, 0.8932], ["O", 0.8432, 0.8262, 0.9216], ["Ga", 0.3757, 0.7804, 0.7991], ["Ga", 0.6648, 0.1248, 0.9354], ["Ga", 0.8193, 0.9702, 0.9366], ["O", 0.8301, 0.8269, 0.7391], ["In", 0.6227, 0.0258, 0.8759], ["In", 0.8628, 0.8372, 0.6476], ["Ga", 0.919, 0.2247, 0.7666], ["O", 0.5392, 0.8401, 0.6653], ["In", 0.3321, 0.9995, 0.6407], ["In", 0.9627, 0.5018, 0.7948], ["Ga", 0.7076, 0.6414, 0.7488], ["O", 0.0862, 0.5635, 0.8408], ["O", 0.0585, 0.1726, 0.7736], ["In", 0.3931, 0.2745, 0.82], ["O", 0.4844, 0.7071, 0.8068], ["O", 0.4984, 0.4362, 0.7922], ["In", 0.9458, 0.8196, 0.7772], ["O", 0.8536, 0.6745, 0.6221], ["O", 0.5958, 0.1493, 0.7279], ["Ga", 0.1164, 0.7418, 0.8332], ["Ga", 0.5351, 0.9327, 0.6967], ["In", 0.2205, 0.6394, 0.8804], ["In", 0.1672, 0.6566, 0.9416], ["O", 0.8502, 0.6006, 0.757], ["O", 0.1443, 0.3103, 0.9596], ["O", 0.6365, 0.9716, 0.8359], ["In", 0.3596, 0.5096, 0.7855], ["O", 0.4742, 0.3381, 0.9118], ["O", 0.512, 0.3836, 0.8544], ["Ga", 0.9912, 0.8255, 0.945], ["O", 0.1729, 0.8365, 0.9626], ["O", 0.4407, 0.309, 0.6841], ["In", 0.5015, 0.6883, 0.9397], ["O", 0.5297, 0.6341, 0.901], ["O", 0.165, 0.9695, 0.7677], ["O", 0.7583, 0.409, 0.8107], ["In", 0.1455, 0.4933, 0.6489], ["Ga", 0.1457, 0.1118, 0.7495], ["O", 0.355, 0.8338, 0.709], ["O", 0.9791, 0.916, 0.8724], ["In", 0.7003, 0.8393, 0.8173], ["Ga", 0.8596, 0.9746, 0.7157], ["O", 0.4749, 0.1484, 0.8026], ["In", 0.8208, 0.2374, 0.6983], ["O", 0.2826, 0.0061, 0.6813], ["O", 0.8203, 0.1393, 0.9599], ["O", 0.1722, 0.9834, 0.9189], ["O", 0.2835, 0.5101, 0.8626], ["O", 0.8606, 0.6654, 0.9639], ["Ga", 0.2957, 0.0068, 0.796], ["O", 0.3496, 0.5466, 0.7424], ["O", 0.7973, 0.4125, 0.7053], ["O", 0.0632, 0.0225, 0.7167], ["O", 0.3452, 0.5058, 0.671], ["O", 0.8974, 0.155, 0.7285], ["In", 0.3469, 0.3334, 0.6455], ["In", 0.3502, 0.976, 0.9316], ["Ga", 0.5982, 0.0181, 0.7515], ["O", 0.8105, 0.1313, 0.6235], ["In", 0.3925, 0.43, 0.8835], ["O", 0.1742, 0.1973, 0.6684], ["O", 0.5002, 0.5027, 0.6224], ["O", 0.3593, 0.1784, 0.6212], ["O", 0.5133, 0.031, 0.9606], ["O", 0.7924, 0.3001, 0.9198], ["O", 0.7298, 0.1035, 0.779], ["O", 0.9952, 0.514, 0.6218], ["O", 0.3052, 0.2395, 0.7303], ["Ga", 0.2338, 0.1314, 0.6959], ["O", 0.1129, 0.4967, 0.9118], ["O", 0.0156, 0.7068, 0.9183], ["In", 0.3859, 0.4451, 0.7102], ["O", 0.6568, 0.3598, 0.962], ["O", 0.0126, 0.1707, 0.8469], ["O", 0.7539, 0.5242, 0.8967], ["O", 0.9485, 0.4035, 0.7559], ["O", 0.1622, 0.3339, 0.6229], ["Ga", 0.9171, 0.5201, 0.7328], ["In", 0.9913, 0.16, 0.6486], ["In", 0.2858, 0.696, 0.742], ["O", 0.9998, 0.9883, 0.9618], ["In", 0.1072, 0.3856, 0.8369], ["O", 0.7058, 0.6938, 0.8456], ["O", 0.0933, 0.669, 0.7289], ["O", 0.9673, 0.1232, 0.915], ["In", 0.5794, 0.3149, 0.7142], ["O", 0.5023, 0.9985, 0.622], ["O", 0.1754, 0.8023, 0.8684], ["Ga", 0.0397, 0.1027, 0.8795], ["O", 0.68, 0.9834, 0.9142], ["O", 0.3145, 0.6432, 0.6212], ["O", 0.9111, 0.946, 0.8059], ["In", 0.832, 0.5039, 0.935], ["O", 0.2225, 0.6127, 0.7845], ["O", 0.2091, 0.0809, 0.8199], ["In", 0.9855, 0.3148, 0.9339], ["O", 0.9437, 0.3055, 0.8061], ["Ga", 0.0142, 0.6764, 0.6404], ["In", 0.6162, 0.3167, 0.885], ["In", 0.1712, 0.1647, 0.9354], ["O", 0.6761, 0.8303, 0.623], ["O", 0.2352, 0.339, 0.8125], ["O", 0.3354, 0.6643, 0.9636], ["In", 0.1514, 0.8002, 0.695], ["O", 0.9888, 0.4868, 0.9618], ["O", 0.5869, 0.5051, 0.726], ["O", 0.4946, 0.5092, 0.9623], ["O", 0.1366, 0.6583, 0.6657], ["O", 0.646, 0.0977, 0.6748], ["Ga", 0.6509, 0.9978, 0.6426], ["O", 0.3426, 0.1853, 0.9611], ["O", 0.9894, 0.3202, 0.6712], ["In", 0.4848, 0.6659, 0.6429], ["O", 0.6447, 0.924, 0.7248], ["O", 0.6784, 0.2156, 0.8578], ["O", 0.9961, 0.0061, 0.6223], ["In", 0.6868, 0.1909, 0.8148], ["O", 0.6716, 0.8422, 0.9617], ["O", 0.2865, 0.8604, 0.8165], ["O", 0.9837, 0.6993, 0.8073], ["O", 0.5241, 0.1036, 0.9059], ["O", 0.3327, 0.7879, 0.9133], ["O", 0.4263, 0.8876, 0.767], ["Ga", 0.0645, 0.1206, 0.8123], ["In", 0.7407, 0.7026, 0.8875], ["Ga", 0.0772, 0.8512, 0.891], ["O", 0.8477, 0.977, 0.676], ["In", 0.6815, 0.5401, 0.8169], ["Ga", 0.4978, 0.3552, 0.9486], ["O", 0.1627, 0.8369, 0.6207]]}, "definitions": "The barrier for holes is the channel's valence edge less the insulator's, and that for electrons is the insulator's conduction edge less the channel's. By our own rule, the glass's valence edge passes over one filled level for every 20 anions, which in oxides usually puts it 0.2 to 0.7 eV under the highest, and with nitrogen can put it further. Its conduction edge passes over up to as many empty levels that are spread over fewer than ten atoms.", "run_times": ["r²SCAN and HSE06 on the channel's crystal (4 atoms): 11 s on 16 vCPUs (Intel Xeon).", "melt, quench and vibrations of the glass with PET-MAD, 6 runs (120 atoms): 2,836 to 3,031 s each on 4 vCPUs (AMD EPYC).", "r²SCAN relaxation of the glass in the DFT code, 6 runs (120 atoms): 208 to 765 s each on 16 vCPUs (Intel Xeon).", "levels of the glass in the DFT code, once with HSE06 and twice with dielectric-dependent PBE0, 6 runs (120 atoms): 506 to 1,258 s each on 16 vCPUs (Intel Xeon).", "melt and quench of the insulator on the channel with PET-MAD, 10 runs (302 atoms): 1,080 to 1,969 s each on 16 vCPUs (AMD EPYC).", "r²SCAN relaxation of the stack in the DFT code, 10 runs (392 atoms): 511 to 1,556 s each on 16 vCPUs (Intel Xeon)."]}